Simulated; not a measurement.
{"formula": "VMnAl", "space_group": "I4mm", "property": "plasma frequency and Fermi velocity", "method": {"name": "r²SCAN", "program": "The DFT code and BoltzTraP2 26.3.1", "known_error": "In our tests on 28 metals, its plasma frequencies missed the measured ones by 13% in the median and were mostly too high, most of all in the magnets Fe and FeSn, at 1.7 and 2.6 times the measured."}, "notes": ["BoltzTraP2 interpolated the bands from 1496 irreducible k-points. The sums over the Fermi surface are at 300 K, without spin–orbit coupling. The plasma frequency is Drude's, unscreened. All electrons are taken to have one mean free path λ, which isn't calculated. Correlations that make electrons heavier are left out.", "These are the figures of the magnetic order that is given, and can change much with that order.", "The remaining notes are on the crystal's structure and ground state.", "r²SCAN can give a metal moments that are too large, or that the real one lacks, and can choose the wrong order.", "r²SCAN's large moments on V made several metals' volumes over 5% too large in our tests."], "caution": "The crystal's structure or ground state is in some doubt; see the notes after the results.", "structure": {"cell": {"a": 3.086, "c": 8.77}, "sites": [["V", "2a", 0, 0, 0], ["Mn", "2a", 0, 0, 0.3529], ["Al", "2a", 0, 0, 0.6787]], "relaxed_in": "r²SCAN", "starting_structure": "a calculated one from the Open Quantum Materials Database"}, "values": {"plasma_frequency_eV": 3.01, "rms_fermi_velocity_1e5_m_per_s": 4.05, "resistivity_times_mean_free_path_1e-16_ohm_m2": 23.1, "lowest_plasma_frequency_eV": 0.67, "highest_plasma_frequency_eV": 3.65, "resistivity_times_mean_free_path_along_best_axis_1e-16_ohm_m2": 15.7, "resistivity_times_mean_free_path_along_worst_axis_1e-16_ohm_m2": 353}, "ground_state": {"method": "r²SCAN", "program": "dft", "energy_above_hull_meV_per_atom": 31, "magnetic_order": "antiferromagnetic"}, "notes_on_the_results": {"notes": ["The plasma frequency is 3.65 eV in the ab plane and 0.67 along c, with a root mean square of 3.01. On their own k-mesh, these sums have 0.29 states per eV and atom at the Fermi level.", "The resistivity times λ is 15.7 × 10⁻¹⁶ Ω m² in the ab plane and 353 along c, with a harmonic mean of 23.1.", "The remaining notes are on the crystal's structure and ground state.", "Against the structure on which the magnetic orders were first compared, the lowest one's relaxation strains the crystal by up to 3.5%."]}, "run_times": {"this_property": ["r²SCAN single point with band energies (6 atoms, 968 k-points, bands at 98 k-points, spin-polarised): 20 s on 4 vCPUs (AMD EPYC).", "r²SCAN single point with band energies, 7 runs (6 atoms, 968 k-points, spin-polarised): from 11 s (bands at 320 k-points) to 18 s (bands at 748 k-points) on 16 vCPUs (AMD EPYC), summing to 98 s.", "BoltzTraP2, band interpolation and Boltzmann transport, 4 runs (6 atoms, 12 bands): from 6 s (98 irreducible k-points) to 17 s (1,496 irreducible k-points) on 4 vCPUs (Intel Xeon), summing to 35 s.", "Together these used 30 vCPU-minutes."]}}